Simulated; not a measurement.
{"formula": "InGeNbO6", "space_group": "P4_2nm", "property": "orbital make-up of the electronic states", "method": {"name": "r²SCAN, with Löwdin's projections of the states", "program": "our DFT code", "known_error": "In our tests on 61 crystals, our DFT code and VASP agreed within 0.05 eV on a centre and 1 point on a share nine times in ten, but another choice of orbitals often changes a share by 10 to 60% of itself, and typically moves a centre by 0.1 eV, or by 0.3 for an early metal's d and 0.7 for a metal's p."}, "notes": ["Our DFT code projects the states on free atoms' orbitals, made orthogonal by Löwdin's method, and our own script averages over energy, so counts and shares are approximate.", "A shell's centre is the mean energy of the middle 80% of its filled states, over all its element's atoms, and its marks are the means around their 10% and 90% points. Its count includes its share of the bonds, so a formally empty shell has one too.", "What a shell has below the lowest energy that is counted, as in the 2s bands of N, O and F, is left out, so its count can be short.", "Energies are from the valence-band top, and states are counted down to −12 eV, or −17 for In 5s and Ge 4s. A shell may have gaps between its marks, so its centre is a mean and needn't be a level. Weight in a distant band can pull a mark far out, and the centre too.", "The shares of the highest filled and the lowest empty state are means over any states that are degenerate with them. Those within 0.3 eV can differ, since a flatter band nearby can outweigh that state.", "The rest of the states lies in shells that aren't named, such as most elements' outer s, or in no orbital, as between the atoms. Most metals' empty p shells aren't projected on, so their neighbours' counts and shares take in part of that weight.", "These states are calculated without spin–orbit coupling, which would split In 5p.", "The remaining notes are on the crystal's structure and ground state.", "The gap in r²SCAN is typically 20 to 30% too narrow, by our tests."], "structure": {"cell": {"a": 4.687, "c": 9.209}, "sites": [["In", "2a", 0, 0, 0], ["Ge", "2a", 0, 0, 0.3312], ["Nb", "2a", 0, 0, 0.6699], ["O", "4c", 0.1794, 0.1794, 0.4915], ["O", "4c", 0.1988, 0.1988, 0.1831], ["O", "4c", 0.2131, 0.2131, 0.8165]], "relaxed_in": "r²SCAN", "starting_structure": "a calculated one from the Alexandria database"}, "values": {"filled_shells": {"In 5s": {"electrons_per_atom": 0.5, "centre_eV": -5.48, "lower_mark_eV": -7.1, "upper_mark_eV": -2.9}, "In 5p": {"electrons_per_atom": 0.7, "centre_eV": -3.77, "lower_mark_eV": -5.8, "upper_mark_eV": -1.7}, "Ge 4s": {"electrons_per_atom": 0.6, "centre_eV": -7.88, "lower_mark_eV": -8.2, "upper_mark_eV": -5.8}, "Ge 4p": {"electrons_per_atom": 0.9, "centre_eV": -4.91, "lower_mark_eV": -6.1, "upper_mark_eV": -2.8}, "Nb 4d": {"electrons_per_atom": 2.5, "centre_eV": -4.04, "lower_mark_eV": -6.3, "upper_mark_eV": -2.0}, "O 2p": {"electrons_per_atom": 4.9, "centre_eV": -2.75, "lower_mark_eV": -5.8, "upper_mark_eV": -0.8}}, "shares_within_0.3_eV_of_the_valence_band_top_percent": {"O 2p": 99, "the rest": 1}, "shares_within_0.3_eV_of_the_conduction_band_bottom_percent": {"Nb 4d": 71, "O 2p": 11, "In 5s": 10, "Ge 4s": 6, "the rest": 3}, "shares_of_the_highest_filled_state_percent": {"O 2p": 100}, "shares_of_the_lowest_empty_state_percent": {"Nb 4d": 71, "In 5s": 11, "O 2p": 8, "Ge 4s": 7, "the rest": 3}}, "ground_state": {"method": "r²SCAN", "program": "our DFT code", "energy_above_hull_meV_per_atom": 67, "magnetic_order": "none"}, "run_times": {"this_property": ["Our DFT code, r²SCAN single point with density of states (18 atoms, 108 k-points, 864-point k-mesh for the density of states): 21 s on 16 vCPUs (AMD EPYC)."]}}